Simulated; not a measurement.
{"formula": "CsK2LaI6", "space_group": "R3", "property": "orbital make-up of the electronic states", "method": {"name": "r²SCAN+rVV10, with Löwdin's projections of the states", "program": "our DFT code", "known_error": "In our tests on 61 crystals, our DFT code and VASP agreed within 0.05 eV on a centre and 1 point on a share nine times in ten, but another choice of orbitals often changes a share by 10 to 60% of itself, and typically moves a centre by 0.1 eV, or by 0.3 for an early metal's d and 0.7 for a metal's p."}, "notes": ["Our DFT code projects the states on free atoms' orbitals, made orthogonal by Löwdin's method, and our own script averages over energy, so counts and shares are approximate.", "A shell's centre is the mean energy of the middle 80% of its filled states, over all its element's atoms, and its marks are the means around their 10% and 90% points. Its count includes its share of the bonds, so a formally empty shell has one too.", "Energies are from the valence-band top, and states are counted down to −12 eV, or −17 for Cs 5p, K 3p, La 5d and I 5p. A shell may have gaps between its marks, so its centre is a mean and needn't be a level. Weight in a distant band can pull a mark far out, and the centre too.", "The shares of the highest filled and the lowest empty state are means over any states that are degenerate with them. Those within 0.3 eV can differ, since a flatter band nearby can outweigh that state.", "The rest of the states lies in shells that aren't named, such as most elements' outer s, or in no orbital, as between the atoms. Most metals' empty p shells aren't projected on, so their neighbours' counts and shares take in part of that weight.", "The empty d shell of Cs isn't projected on, so the other atoms' shares take in part of that weight.", "The d shell of La is wide enough to take in part of the neighbours' states, so its weight in the filled states can be too high.", "The f shell of La is empty in the free atom, so its count is mixed in from other states, and its weight in the filled states depends much on the projection.", "r²SCAN puts the empty f levels of La too low, so their share of the lowest empty states can be too high.", "These states are calculated without spin–orbit coupling, which would split Cs 5p and I 5p.", "The remaining notes are on the crystal's structure and ground state.", "The gap of a halide in r²SCAN+rVV10 is typically 25 to 35% too narrow, by our tests.", "With spin–orbit coupling a gap in r²SCAN+rVV10 is usually too narrow, so it needn't be nearer the real one than the gap without."], "values": {"filled_shells": {"Cs 5p": {"electrons_per_atom": 6.0, "centre_eV": -7.02, "lower_mark_eV": -7.1, "upper_mark_eV": -7.0}, "K 3p": {"electrons_per_atom": 6.0, "centre_eV": -12.36, "lower_mark_eV": -12.5, "upper_mark_eV": -12.2}, "La 5d": {"electrons_per_atom": 1.7, "centre_eV": null, "lower_mark_eV": null, "upper_mark_eV": -0.8}, "La 4f": {"electrons_per_atom": 0.2, "centre_eV": -0.44, "lower_mark_eV": -2.0, "upper_mark_eV": -0.1}, "I 5p": {"electrons_per_atom": 5.5, "centre_eV": -0.74, "lower_mark_eV": -1.5, "upper_mark_eV": -0.1}}, "shares_within_0.3_eV_of_the_valence_band_top_percent": {"I 5p": 97, "La 4f": 1, "the rest": 1}, "shares_within_0.3_eV_of_the_conduction_band_bottom_percent": {"La 4f": 97, "I 5p": 1, "the rest": 1}, "shares_of_the_highest_filled_state_percent": {"I 5p": 96, "La 4f": 2, "the rest": 1}, "shares_of_the_lowest_empty_state_percent": {"La 4f": 99, "the rest": 1}}, "structure": {"cell": {"a": 8.75, "c": 22.866}, "sites": [["Cs", "3a", 0, 0, 0], ["K", "3a", 0, 0, 0.2015], ["K", "3a", 0, 0, 0.7262], ["La", "3a", 0, 0, 0.5262], ["I", "9b", 0.0445, 0.3515, 0.1156], ["I", "9b", 0.0831, 0.7205, 0.2814]], "relaxed_in": "r²SCAN+rVV10", "starting_structure": "a calculated one from the Alexandria database"}, "ground_state": {"method": "r²SCAN+rVV10", "program": "our DFT code", "energy_above_hull_meV_per_atom": 66, "magnetic_order": "none"}, "notes_on_the_results": {"notes": ["Part of La 5d lies far down, among the s bands, which pull its lower mark down to −9.2 eV, and can pull its centre too, which comes out at −1.86 eV, so neither is given as a value.", "The highest energy at which Cs 5p holds most of the states is −6.98 eV, and the next band begins 5.20 eV above that. The highest energy at which K 3p holds most of the states is −12.23 eV, and the next band begins 1.10 eV above that."]}, "run_times": {"this_property": ["Our DFT code, r²SCAN+rVV10 single point with density of states (10 atoms, 4×4×4 k-mesh, 8×8×8 k-mesh for the density of states): 66 s on 16 vCPUs (Intel Xeon)."]}}